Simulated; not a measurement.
{"formula": "MnCo3", "space_group": "Immm", "property": "plasma frequency and Fermi velocity", "method": {"name": "r²SCAN", "program": "The DFT code and BoltzTraP2 26.3.1", "known_error": "In our tests on 28 metals, its plasma frequencies missed the measured ones by 13% in the median and were mostly too high, most of all in the magnets Fe and FeSn, at 1.7 and 2.6 times the measured."}, "notes": ["BoltzTraP2 interpolated the bands from 639 irreducible k-points. The sums over the Fermi surface are at 300 K, without spin–orbit coupling. The plasma frequency is Drude's, unscreened. All electrons are taken to have one mean free path λ, which isn't calculated. Correlations that make electrons heavier are left out.", "These are the figures of the magnetic order that is given, and can change much with that order.", "The remaining notes are on the crystal's structure and ground state.", "r²SCAN can give a metal moments that are too large, or that the real one lacks, and can choose the wrong order."], "values": {"plasma_frequency_eV": 6.09, "rms_fermi_velocity_1e5_m_per_s": 5.68, "resistivity_times_mean_free_path_1e-16_ohm_m2": 8.84, "lowest_plasma_frequency_eV": 5.52, "highest_plasma_frequency_eV": 6.36, "resistivity_times_mean_free_path_along_best_axis_1e-16_ohm_m2": 8.36, "resistivity_times_mean_free_path_along_worst_axis_1e-16_ohm_m2": 9.18, "spin_polarisation_of_current_percent": 50}, "structure": {"cell": {"a": 2.836, "b": 4.03, "c": 8.083}, "sites": [["Mn", "2a", 0, 0, 0], ["Co", "2c", 0.5, 0.5, 0], ["Co", "4j", 0.5, 0, 0.2572]], "relaxed_in": "r²SCAN", "starting_structure": "a calculated one from the Alexandria database"}, "ground_state": {"method": "r²SCAN", "program": "dft", "energy_above_hull_meV_per_atom": 0, "magnetic_order": "ferromagnetic"}, "notes_on_the_results": {"notes": ["The plasma frequency is 6.36 eV along c, 6.34 along b and 5.52 along a, with a root mean square of 6.09.", "The resistivity times λ is 8.36 × 10⁻¹⁶ Ω m² along b, 9.03 along a and 9.18 along c, with a harmonic mean of 8.84.", "The mean plasma frequency is 5.27 eV for the majority spin and 3.05 eV for the minority spin, which add in squares. In these sums the two spins have 0.14 and 0.37 states per eV and atom, with root-mean-square velocities of 9.29 and 3.35 × 10⁵ m/s. With one relaxation time, the current's spin polarisation is 50%, in favour of the majority spin."]}, "run_times": {"this_property": ["r²SCAN single point with band energies, 3 runs (4 atoms, 5,184 k-points, spin-polarised): from 15 s (bands at 320 k-points) to 21 s (bands at 639 k-points) on 16 vCPUs (AMD EPYC), summing to 53 s.", "BoltzTraP2, band interpolation and Boltzmann transport, 2 runs (4 atoms, 8 bands): 15 s (249 irreducible k-points) and 17 s (639 irreducible k-points) on 4 vCPUs (AMD EPYC).", "Together these used 16 vCPU-minutes."]}}